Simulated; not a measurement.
{"formula": "CaGeSe2", "space_group": "Pm", "property": "Seebeck coefficient against doping and temperature", "of": {"carriers": "electrons"}, "method": {"name": "Boltzmann equation at a constant relaxation time, on r²SCAN's bands with spin–orbit coupling and without rVV10", "program": "The DFT code and BoltzTraP2 26.3.1", "known_error": "In our tests on 18 doped crystals with gaps under 1 eV in r²SCAN, it missed 76 measured coefficients by 24 μV/K in the median, and nine in ten by under 100."}, "notes": ["BoltzTraP2 interpolated the bands from 647 k-points that symmetry leaves distinct, and misses further points near the edges by about 1 meV.", "Each mass is that of one parabolic band with as many electrons and the same conductivity or Seebeck coefficient. Those are of the electrons alone, and count the undoped crystal's own among them.", "The values without an axis are for grains of all orientations side by side. In so low a symmetry the axes are the conductivity's principal ones, which are found anew at each doping and temperature.", "While one sign of carrier conducts, the coefficient depends on how the relaxation time changes with energy, and not on its length. The second set of values has scattering in proportion to the density of states, which in doped crystals missed measurements by more, nearly always falling short, and sometimes had the wrong sign.", "Doping only moves the Fermi level in the static crystal's bands, which is crude at 10²¹ per cm³. Phonon drag and polarons are left out, and whether the crystal can be so doped or so heated isn't calculated."], "caution": "Some of these results are doubtful; see the notes after them.", "structure": {"cell": {"a": 4.203, "b": 4.056, "c": 5.879, "beta": 91.19}, "sites": [["Ca", "1a", 0, 0, 0], ["Ge", "1b", 0.4433, 0.5, 0.5369], ["Se", "1a", 0.0406, 0, 0.5036], ["Se", "1b", 0.4957, 0.5, 0.9758]], "relaxed_in": "r²SCAN+rVV10", "starting_structure": "a calculated one from the Alexandria database"}, "values": {"net_doping_per_cm3": [1e+18, 1e+19, 1e+20, 1e+21], "seebeck_coefficient_microvolt_per_K": {"300 K": [-372, -188, -68, null], "600 K": [-480, -288, -127, null], "900 K": [-512, -354, -180, null]}, "seebeck_coefficient_with_scattering_by_density_of_states_microvolt_per_K": {"300 K": [-315, -132, -43, null], "600 K": [-413, -222, -77, null], "900 K": [-450, -279, -109, null]}, "seebeck_coefficient_by_axis_microvolt_per_K": {"best conducting": {"300 K": [-360, -178, -74, null], "600 K": [-479, -288, -134, null], "900 K": [-517, -358, -185, null]}, "second": {"300 K": [-384, -198, -61, null], "600 K": [-480, -286, -116, null], "900 K": [-503, -343, -166, null]}, "third": {"300 K": [-393, -202, -67, null], "600 K": [-490, -295, -129, null], "900 K": [-518, -370, -201, null]}}, "conductivity_over_relaxation_time_1e18_per_ohm_m_s": {"300 K": [0.11, 1.0, 8.5, null], "600 K": [0.092, 0.91, 8.3, null], "900 K": [0.091, 0.86, 8.1, null]}, "conductivity_over_relaxation_time_by_axis_1e18_per_ohm_m_s": {"best conducting": {"300 K": [0.18, 1.6, 13, null], "600 K": [0.14, 1.4, 13, null], "900 K": [0.14, 1.3, 13, null]}, "second": {"300 K": [0.12, 1.2, 10, null], "600 K": [0.11, 1.1, 9.5, null], "900 K": [0.1, 0.97, 8.9, null]}, "third": {"300 K": [0.026, 0.26, 2.4, null], "600 K": [0.025, 0.25, 2.4, null], "900 K": [0.026, 0.25, 2.4, null]}}, "undoped_seebeck_coefficient_microvolt_per_K": {"600 K": -79, "900 K": -63}, "undoped_seebeck_coefficient_with_scattering_by_density_of_states_microvolt_per_K": {"600 K": -132, "900 K": -192}, "undoped_seebeck_coefficient_by_axis_microvolt_per_K": {"best conducting": {"600 K": -105, "900 K": -84}, "second": {"600 K": -95, "900 K": -56}, "third": {"600 K": 99, "900 K": 17}}, "undoped_conductivity_over_relaxation_time_1e18_per_ohm_m_s": {"600 K": 0.00082, "900 K": 0.028}, "undoped_conductivity_over_relaxation_time_by_axis_1e18_per_ohm_m_s": {"best conducting": {"600 K": 0.0012, "900 K": 0.043}, "second": {"600 K": 0.00093, "900 K": 0.032}, "third": {"600 K": 0.00027, "900 K": 0.0091}}, "undoped_carriers_of_each_sign_per_cm3": {"600 K": 4900000000000000.0, "900 K": 1.8e+17}, "fermi_level_above_the_conduction_band_bottom_eV": {"300 K": [-0.05, 0.02, 0.16, null], "600 K": [-0.16, -0.03, 0.14, null], "900 K": [-0.29, -0.11, 0.11, null]}, "conductivity_mass_in_electron_masses": {"300 K": [0.27, 0.28, 0.33, null], "600 K": [0.3, 0.31, 0.34, null], "900 K": [0.33, 0.33, 0.35, null]}, "seebeck_mass_in_electron_masses": {"300 K": [0.39, 0.4, 0.5, null], "600 K": [0.45, 0.46, 0.52, null], "900 K": [0.51, 0.52, 0.58, null]}, "highest_power_factor_over_relaxation_time_1e10_W_per_m_K2_s": {"300 K": 5.9, "600 K": 24, "900 K": 54}, "doping_at_that_power_factor_per_cm3": {"300 K": 8e+20, "600 K": 9e+20, "900 K": 9e+20}, "seebeck_coefficient_at_that_power_factor_microvolt_per_K": {"300 K": -32, "600 K": -62, "900 K": -91}, "with_a_coefficient_of_at_least_100_microvolt_per_K": {"highest_power_factor_over_relaxation_time_1e10_W_per_m_K2_s": {"300 K": 4.3, "600 K": 14, "900 K": 46}, "doping_at_that_power_factor_per_cm3": {"300 K": 5e+19, "600 K": 2e+20, "900 K": 6e+20}, "seebeck_coefficient_at_that_power_factor_microvolt_per_K": {"300 K": -102, "600 K": -102, "900 K": -101}}, "gap_of_these_bands_eV": 0.87}, "ground_state": {"method": "r²SCAN+rVV10", "program": "dft", "energy_above_hull_meV_per_atom": 37, "magnetic_order": "none"}, "notes_on_the_results": {"notes": ["The undoped crystal's own electrons and holes change the coefficient by 10 μV/K or more up to 10¹⁸ per cm³ at 900 K, and the second set's often at heavier doping and lower temperature too. Those values hang on the gap, and on giving electrons and holes the same relaxation time. r²SCAN usually makes a gap too narrow. HSE06 gives these bands a gap of 1.05 eV.", "The bands have a gap of 0.87 eV, against a gap of 0.96 eV without spin–orbit coupling.", "Within 0.3 eV of their bottom, the conduction bands have minima at a point near k = (0.5, 0.04, −0.47) (2 valleys, in one spin–orbit branch). Here k is in the reciprocal axes of the conventional cell. Valleys with a barrier of under 15 meV between them count as one. Where the coupling parts the spins, a valley that is named for a point may lie beside it.", "The undoped values hang on the gap, and the coefficient above all on the assumption that electrons and holes have the same relaxation time. At 600 K they hold only for a perfect crystal, since a real one's defects can outnumber so few carriers. At 300 K the gap is too wide for the sums to give them.", "A null Seebeck coefficient at one doping is where the Fermi level would lie over 0.5 eV beyond the gap, which wasn't calculated.", "The highest power factor is sought among the dopings of 10¹⁷ to 10²¹ per cm³ that give the coefficient the carriers' own sign, and leave the Fermi level within 0.5 eV of the gap. At 300, 600 and 900 K it is still rising at one of those limits. At 300, 600 and 900 K its coefficient is under 100 μV/K in size, so the carriers' own conduction of heat would leave a poor thermoelectric.", "The remaining notes are on the crystal's structure and ground state.", "At its size, the gap in r²SCAN+rVV10 is typically 20 to 40% too narrow, by our tests, and can be under half the real one."]}, "run_times": {"this_property": ["r²SCAN single point, 2 runs (4 atoms): 6 s (96 k-points) and 21 s (392 k-points) on 4 vCPUs (Intel Xeon).", "r²SCAN single point with band energies, 4 runs (4 atoms, 96 k-points): from 6 s (bands at 34 k-points) to 12 s (bands at 181 k-points) on 4 vCPUs, summing to 35 s.", "r²SCAN+SOC single point with band energies, 3 runs (4 atoms, 96 k-points): from 31 s (bands at 116 k-points) to 52 s (bands at 293 k-points) on 16 vCPUs (Intel Xeon), summing to 2.0 min.", "BoltzTraP2, band interpolation and Boltzmann transport (4 atoms, 8 bands, 647 irreducible k-points): 8 s on 4 vCPUs (Intel Xeon).", "BoltzTraP2, band interpolation and search for valleys (4 atoms, 8 bands, 647 irreducible k-points): 6 s on 4 vCPUs (Intel Xeon).", "Together these used 37 vCPU-minutes."]}}